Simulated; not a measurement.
{"formula": "Ba2TiO4", "space_group": "P2_1/c", "property": "relaxed structure and ground state", "method": {"name": "B3LYP", "program": "dft", "in_general": "The crystal is relaxed with density functional theory in a plane-wave PAW code, using B3LYP, a hybrid functional that was fitted to molecules, with a fifth of exact exchange, with spin. DFT starts from a learned potential's guess (PET-MAD or PET-OMat) where that lies near the starting structure, and from the starting structure too where the guess goes far. A few collinear magnetic orders are tried wherever a moment survives, and the relaxation keeps the starting symmetry unless such an order lowers it. All this is at 0 K, for perfectly ordered crystals, without zero-point energy, spin–orbit coupling, a Hubbard U or long-range dispersion forces. Here r²SCAN relaxes each crystal first and searches its magnetic orders. B3LYP then relaxes it again on a coarser k-mesh, and its energy is corrected to the usual mesh by the change that r²SCAN shows between the two. In HSE06, where we tested it, that leaves an error of about 2 meV per atom in an insulator, and up to 20 in a metal. Where both functionals give a crystal no moments and a gap of over 0.15 eV, and r²SCAN shows that the coarser mesh displaces its structure, that is corrected in the same way."}, "values": {"volume_Å3_per_atom": 18.45, "density_g_per_cm3": 4.97, "band_gap_eV": 6.04, "least_direct_gap_eV": 6.14, "magnetic_order": "none"}, "structure": {"cell": {"a": 6.251, "b": 7.756, "c": 12.014, "beta": 117.49}, "sites": [["Ba", "4e", 0.0235, -0.005, 0.2987], ["Ba", "4e", 0.3046, 0.1639, 0.0724], ["Ti", "4e", 0.3452, 0.7193, 0.084], ["O", "4e", 0.1447, 0.6777, 0.6369], ["O", "4e", 0.2706, 0.6797, 0.4325], ["O", "4e", 0.2745, 0.0059, 0.5609], ["O", "4e", 0.3351, 0.2485, 0.8069]], "relaxed_in": "B3LYP", "starting_structure": "a measured one from the Crystallography Open Database", "before_relaxation": {"space_group": "P2_1/c", "cell": {"a": 6.096, "b": 7.681, "c": 11.902, "beta": 117.77}, "sites": [["Ba", "4e", 0.0285, 0.0002, 0.3006], ["Ba", "4e", 0.31, 0.1588, 0.0754], ["Ti", "4e", 0.3413, 0.7202, 0.0824], ["O", "4e", 0.1445, 0.6757, 0.6396], ["O", "4e", 0.2505, 0.6801, 0.4267], ["O", "4e", 0.2872, 0.0066, 0.569], ["O", "4e", 0.3333, 0.2366, 0.8143]]}}, "measured": ["Measured at an unlisted temperature: a = 6.096 Å, b = 7.681 Å, c = 11.902 Å and β = 117.77° (Wu and Brown, Acta Crystallographica B 29, 2009, 1973; COD 2107242). The relaxed volume is 4.8% larger. In the measured cell, the relaxed fractional coordinates put every atom within 0.14 Å of its measured place."], "notes_on_the_results": {"notes": ["Relaxed Ba₂TiO₄: space group P2_1/c, 28 atoms in the primitive cell, 18.45 Å³ per atom, 4.97 g/cm³", "Neighbours: Ba1 has 8 O at 2.74 to 3.04 Å. Ba2 has 7 O at 2.57 to 3.35 Å [1 more O at 3.57 Å]. Ti has 4 O (1 at 1.79 and 3 at 1.83 Å) [TiO₄ tetrahedron, angles 105 to 113°]. O1 and O2 have 1 Ti at 1.83 Å and 4 Ba at 2.69 to 3.10 Å. O3 has 1 Ti at 1.79 Å and 3 Ba (1 at 2.57, 1 at 2.80 and 1 at 3.04 Å). O4 has 1 Ti at 1.83 Å and 4 Ba (2 at 2.75, 1 at 2.82 and 1 at 3.35 Å). The shortest Ba–Ti distance is 3.46 Å and Ba–Ba 3.95 Å.", "Formation energy: −3.323 eV per atom, from bcc Ba (space group Im-3m), hcp Ti (space group P6_3/mmc) and O₂ molecules.", "Magnetism: no moments.", "r²SCAN had relaxed the crystal to 17.77 Å³ per atom.", "Band gap (B3LYP): 6.04 eV, indirect, from the zone-boundary point k = (0.5, 0, 0) to Γ. The least direct gap is 6.14 eV, at Γ. On this structure r²SCAN's gap is 4.72 eV, and its least direct gap is 4.81 eV. Here k is in the reciprocal axes of the conventional cell."]}, "run_times": {"this_calculation": ["r²SCAN single point, 3 runs (28 atoms): from 7 s (72 k-points) to 14 s (80 k-points) on 16 vCPUs (AMD EPYC), summing to 35 s.", "r²SCAN single point (28 atoms, 8 k-points): 6 s on 4 vCPUs (AMD EPYC).", "r²SCAN relaxation (28 atoms, 24 k-points, 5 steps): 18 s on 16 vCPUs (AMD EPYC).", "B3LYP relaxation (28 atoms, 8 k-points, 5 steps): 44 s on 16 vCPUs (AMD EPYC).", "r²SCAN single point with band energies, 2 runs (28 atoms, 24 k-points): 7 s (bands at 20 k-points) and 20 s (bands at 55 k-points) on 16 vCPUs (AMD EPYC).", "B3LYP single point with band energies (28 atoms, 12 k-points, bands at 3 k-points): 41 s on 16 vCPUs (Intel Xeon).", "Together these used 44 vCPU-minutes."]}}